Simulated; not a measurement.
{"formula": "Cs2SnSeS2", "space_group": "C2/m", "property": "band gap", "method": {"name": "HSE06, without phonons or spin–orbit coupling, but for the values that name the coupling", "program": "dft", "known_error": "In our tests on 150 semiconductors to which it gave 1 to 4 eV, HSE06 missed the measured gap by 0.3 eV on average, and was up to about 1 eV too narrow in ionic ones."}, "notes": ["The change that spin–orbit coupling makes to the gap is from HSE06 made self-consistent with it.", "Coordinates of k are in the reciprocal axes of the conventional cell."], "structure": {"cell": {"a": 14.285, "b": 7.308, "c": 10.319, "beta": 125.09}, "sites": [["Cs", "4i", 0.0768, 0, 0.3592], ["Cs", "4i", 0.2931, 0, 0.1697], ["Sn", "4i", 0.38, 0, 0.8115], ["Se", "4i", 0.3913, 0, 0.582], ["S", "4g", 0, 0.2516, 0], ["S", "4i", 0.201, 0, 0.7705]], "relaxed_in": "r²SCAN+rVV10", "starting_structure": "a calculated one from the Open Quantum Materials Database"}, "values": {"band_gap_eV": 3.1, "gap_type": "indirect", "valence_top_at": "zone-boundary point k = (1, 0, 0)", "conduction_bottom_at": "Γ", "least_direct_gap_eV": 3.22, "least_direct_gap_at": "Γ", "band_gap_with_spin_orbit_eV": 3.08, "least_direct_gap_with_spin_orbit_eV": 3.15}, "ground_state": {"method": "r²SCAN+rVV10", "program": "dft", "energy_above_hull_meV_per_atom": 0, "band_gap_eV": 2.5, "band_gap_with_spin_orbit_eV": 2.48, "magnetic_order": "none"}, "run_times": {"this_property": ["HSE06 single point with band energies, 2 runs (12 atoms): 25 s (30 k-points, bands at 5 k-points) and 38 s (12 k-points, bands at 1 k-point) on 16 vCPUs (Intel Xeon).", "HSE06+SOC single point with band energies (12 atoms, 12 k-points, bands at 1 k-point): 53 s on 32 vCPUs (Intel Xeon).", "Together these used 45 vCPU-minutes."]}}